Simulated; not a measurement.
{"formula": "Ba4CaAg", "space_group": "P4/mmm", "property": "electric field gradients and quadrupole couplings", "method": {"name": "r²SCAN", "program": "dft", "known_error": "In our tests on 74 crystals, none a known magnet or with a U, 83 quadrupole couplings lay typically 10% from the measured ones, but small ones can be far off, and in four salts with nearly degenerate d orbitals Fe's Mössbauer splittings were mostly 1.6 to 3 times too large."}, "notes": ["The gradients are for atoms at rest. Vzz is the tensor's principal value of largest size. A coupling is the size of eQVzz/h, for the isotope's tabulated quadrupole moment Q (Stone, IAEA, INDC(NDS)-0833, 2021). A site's number counts its element's sites in the structure's order.", "The gradients are those of the magnetic state, whose order, uneven filling of the orbitals or slight distortion can give a site a gradient or an asymmetry that the structure's symmetry forbids. Where it makes a site's atoms differ, the largest is given. An NQR line leaves out the hyperfine field of that order, which would split it."], "caution": "Some of these results are doubtful; see the notes after them.", "values": {"sites": {"Ba1": {"Vzz_1e21_V_per_m2": -1.24, "asymmetry": 0.0, "Vzz_axis": "along c (towards a neighbouring Ba)", "isotope": "137Ba", "quadrupole_coupling_size_MHz": 7.07, "highest_NQR_line_MHz": 3.54}, "Ba2": {"Vzz_1e21_V_per_m2": -6.35, "asymmetry": 0.0, "Vzz_axis": "along c", "isotope": "137Ba", "quadrupole_coupling_size_MHz": 36.3, "highest_NQR_line_MHz": 18.1}, "Ca": {"Vzz_1e21_V_per_m2": -0.95, "asymmetry": 0.0, "isotope": "43Ca", "quadrupole_coupling_size_MHz": 0.939, "highest_NQR_line_MHz": 0.201}, "Ag": {"Vzz_1e21_V_per_m2": 1.17, "asymmetry": 0.0}}}, "structure": {"cell": {"a": 4.141, "c": 17.815}, "sites": [["Ba", "2g", 0, 0, 0.3904], ["Ba", "2h", 0.5, 0.5, 0.1806], ["Ca", "1a", 0, 0, 0], ["Ag", "1d", 0.5, 0.5, 0.5]], "relaxed_in": "r²SCAN", "starting_structure": "a calculated one from the Alexandria database"}, "ground_state": {"method": "r²SCAN", "program": "dft", "energy_above_hull_meV_per_atom": null, "magnetic_order": "antiferromagnetic"}, "notes_on_the_results": {"notes": ["At Ca and Ag, a coarser mesh of k-points may change the gradient by up to a quarter, or by 0.04 × 10²¹ V/m² where it is small.", "The remaining notes are on the crystal's structure and ground state.", "Each spin is spread over several atoms or lies between them. The spin density's absolute value adds up to 2.51 μB per formula unit, and the moments within atomic spheres, without their signs, to 0.11. The state that counts as parallel spins has a net moment of 0.35 μB per formula unit, though part of that state's own spin density is opposed, so that its absolute value adds up to 2.18. DFT often gives a metal weak moments that the real one lacks, so this one's may not be real."]}, "run_times": {"this_property": ["r²SCAN single point with electric field gradients, 2 runs (6 atoms, spin-polarised): 17 min (676 k-points) and 17 min (1,350 k-points) on 4 vCPUs (Intel Xeon).", "r²SCAN single point with electric field gradients, 2 runs (6 atoms, spin-polarised): 3.3 min (676 k-points) and 6.3 min (1,350 k-points) on 16 vCPUs (Intel Xeon).", "Together these used 4.9 vCPU-hours."]}}